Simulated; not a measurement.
{"formula": "Ba2Pd4Ga3Sn", "space_group": "P-4m2", "property": "Mössbauer parameters", "of": {"nucleus": "119Sn"}, "method": {"name": "r²SCAN", "program": "our DFT code", "known_error": "In our tests its isomer shifts missed 27 measured ones by 0.12 mm/s on average, and its splittings were typically a quarter off, and too large for tin(II)."}, "notes": ["The parameters are for atoms at rest. Velocities are for the γ ray of 23.87 keV. The splitting has the sign of eQVzz, for the excited level's tabulated quadrupole moment Q of −132 mb (Stone, IAEA, INDC(NDS)-0833, 2021).", "The isomer shift is against CaSnO₃ or SnO₂, from the density at the nucleus by a straight line that is fitted to the measured shifts of 27 sites. How well it ranks similar crystals hasn't been tested.", "Spin–orbit coupling is left out, which can move the gradients at and beside Sn. In our tests it moved some heavy elements' by next to nothing, and Bi's in Bi₂Se₃ by over half."], "values": {"sites": {"Sn": {"isomer_shift_mm_per_s": 1.98, "quadrupole_splitting_mm_per_s": 0.95, "Vzz_1e21_V_per_m2": -11.5, "asymmetry": 0, "Vzz_axis": "along c"}}}, "structure": {"cell": {"a": 4.584, "c": 10.485}, "sites": [["Ba", "2g", 0, 0.5, 0.2402], ["Pd", "1a", 0, 0, 0], ["Pd", "1b", 0.5, 0.5, 0], ["Pd", "2g", 0, 0.5, 0.6354], ["Ga", "1c", 0.5, 0.5, 0.5], ["Ga", "2g", 0, 0.5, 0.8883], ["Sn", "1d", 0, 0, 0.5]], "relaxed_in": "r²SCAN", "starting_structure": "a calculated one from the Alexandria database"}, "ground_state": {"method": "r²SCAN", "program": "our DFT code", "energy_above_hull_meV_per_atom": 61, "magnetic_order": "none"}, "repeats": [{"of": "a Mössbauer calculation", "report": ["Mössbauer parameters of ¹¹⁹Sn, by VASP in r²SCAN, for the crystal at rest and without moments. Every atom is held where it was in our DFT code's calculation of the quadrupole splitting.", "Sn: quadrupole splitting +0.95 mm/s, from Vzz = −11.5 along c and η = 0.", "Vzz is in 10²¹ V/m², and the splitting is for Q = −132 mb.", "Spin–orbit coupling is left out, which can move the gradients at and beside Sn.", "By ABINIT in r²SCAN, with every atom held where it was in our DFT code's calculation, the isomer shift of ¹¹⁹Sn is +2.01 mm/s at Sn. ABINIT freezes the core electrons, so it has a straight-line calibration of its own, which misses 27 measured sites by 0.12 mm/s on average.", "ABINIT's shift is for our DFT code's structure, and comes from a line of its own, fitted to nearly the same measured crystals. The number of sites follows from the structure, which the repeat holds, so it isn't checked."]}], "notes_on_the_results": {"notes": ["By Löwdin's projections, Sn's valence shell holds 1.35 s and 2.58 p electrons, of which the p orbital along the axis of Vzz holds 0.95 electrons, and the two across it 0.82 each on average. These counts move charge from anions to cations, so they compare only between sites with like neighbours, and to about 0.03 electron. In our tests an imbalance of under 0.2 electron followed the gradient poorly. In a few test crystals an s electron was worth about +3.6 mm/s of shift, and a p electron −0.4."]}, "run_times": {"this_property": ["Our DFT code, r²SCAN single point with electric field gradients (10 atoms, 1,800 k-points): 28 s on 16 vCPUs (AMD EPYC).", "Our DFT code, r²SCAN single point with electric field gradients (10 atoms, 800 k-points): 55 s on 4 vCPUs (AMD EPYC).", "Our DFT code, r²SCAN single point (10 atoms, 384 k-points): 50 s on 4 vCPUs (AMD EPYC).", "Together these used 14 vCPU-minutes."]}}